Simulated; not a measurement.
{"formula": "Ba5Zn4Al", "space_group": "P4/mmm", "property": "electric field gradients and quadrupole couplings", "method": {"name": "r²SCAN", "program": "dft", "known_error": "In our tests on 74 crystals, 83 quadrupole couplings of various elements lay typically 10% from the measured ones, and within 25% four times in five, though small ones can be far off."}, "notes": ["The gradients are for atoms at rest. Vzz is the tensor's principal value of largest size. A coupling is the size of eQVzz/h, for the isotope's tabulated quadrupole moment Q (Stone, IAEA, INDC(NDS)-0833, 2021). A site's number counts its element's sites in the structure's order."], "caution": "Some of these results are doubtful; see the notes after them.", "values": {"sites": {"Ba1": {"Vzz_1e21_V_per_m2": 0.78, "asymmetry": 0.0, "isotope": "137Ba", "quadrupole_coupling_size_MHz": 4.44, "highest_NQR_line_MHz": 2.22}, "Ba2": {"Vzz_1e21_V_per_m2": -0.46, "asymmetry": 0.0, "isotope": "137Ba", "quadrupole_coupling_size_MHz": 2.62, "highest_NQR_line_MHz": 1.31}, "Ba3": {"Vzz_1e21_V_per_m2": null}, "Zn1": {"Vzz_1e21_V_per_m2": -0.18, "asymmetry": 0.0, "isotope": "67Zn", "quadrupole_coupling_size_MHz": 0.543, "highest_NQR_line_MHz": 0.163}, "Zn2": {"Vzz_1e21_V_per_m2": 0.68, "asymmetry": 0.0, "isotope": "67Zn", "quadrupole_coupling_size_MHz": 2.01, "highest_NQR_line_MHz": 0.602}, "Al": {"Vzz_1e21_V_per_m2": -1.02, "asymmetry": 0.0, "Vzz_axis": "along c", "isotope": "27Al", "quadrupole_coupling_size_MHz": 3.63, "highest_NQR_line_MHz": 1.09}}}, "structure": {"cell": {"a": 4.087, "c": 20.512}, "sites": [["Ba", "1a", 0, 0, 0], ["Ba", "2g", 0, 0, 0.1988], ["Ba", "2g", 0, 0, 0.3977], ["Zn", "2h", 0.5, 0.5, 0.0975], ["Zn", "2h", 0.5, 0.5, 0.2979], ["Al", "1d", 0.5, 0.5, 0.5]], "relaxed_in": "r²SCAN", "starting_structure": "a calculated one from the Alexandria database"}, "ground_state": {"method": "r²SCAN", "program": "dft", "energy_above_hull_meV_per_atom": 65, "magnetic_order": "none"}, "notes_on_the_results": {"notes": ["In 10²¹ V/m², Vzz comes out as +0.17 (asymmetry 0.00) at Ba3. That isn't given as a value, since it changes much with the k-points.", "By Löwdin's projections, Al's p orbital along the axis of Vzz holds 0.76 electrons, and the two across it 0.63 each on average. These counts move charge from anions to cations, so they compare only between sites with like neighbours, and to about 0.03 electron. In our tests an imbalance of under 0.2 electron followed the gradient poorly.", "At Ba1, Ba2, Zn1 and Zn2, a coarser mesh of k-points may change the gradient by up to a quarter, or by 0.04 × 10²¹ V/m² where it is small."]}, "run_times": {"this_property": ["r²SCAN single point with electric field gradients, 2 runs (10 atoms): 13 s (576 k-points) and 18 s (1,176 k-points) on 16 vCPUs (AMD EPYC).", "r²SCAN single point (10 atoms, 288 k-points): 44 s on 4 vCPUs (AMD EPYC).", "Together these used 11 vCPU-minutes."]}}